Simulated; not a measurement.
{"formula": "KSrAsO4·8H2O", "space_group": "I4_1md", "property": "orbital make-up of the electronic states", "method": {"name": "r²SCAN, with Löwdin's projections of the states", "program": "our DFT code", "known_error": "In our tests on 61 crystals, our DFT code and VASP agreed within 0.05 eV on a centre and 1 point on a share nine times in ten, but another choice of orbitals often changes a share by 10 to 60% of itself, and typically moves a centre by 0.1 eV, or by 0.3 for an early metal's d and 0.7 for a metal's p."}, "notes": ["Our DFT code projects the states on free atoms' orbitals, made orthogonal by Löwdin's method, and our own script averages over energy, so counts and shares are approximate.", "A shell's centre is the mean energy of the middle 80% of its filled states, over all its element's atoms, and its marks are the means around their 10% and 90% points. Its count includes its share of the bonds, so a formally empty shell has one too.", "What a shell has below the lowest energy that is counted, as in the 2s bands of N, O and F, is left out, so its count can be short.", "Energies are from the valence-band top, and states are counted down to −12 eV, or −17 for K 3p and As 4s. A shell may have gaps between its marks, so its centre is a mean and needn't be a level. Weight in a distant band can pull a mark far out, and the centre too.", "The shares of the highest filled and the lowest empty state are means over any states that are degenerate with them. Those within 0.3 eV can differ, since a flatter band nearby can outweigh that state.", "The empty d shell of Sr is projected on for the shares, and not for the counts.", "The d shell of Sr is wide enough to take in part of the neighbours' states, so its weight in the filled states can be too high.", "The remaining notes are on the crystal's structure and ground state.", "The gap in r²SCAN is typically 20 to 30% too narrow, by our tests."], "caution": "Some of these results are doubtful; see the notes after them.", "structure": {"cell": {"a": 7.108, "c": 23.53}, "sites": [["K", "4a", 0, 0, -0.0002], ["Sr", "4a", 0, 0, 0.1596], ["H", "16c", 0.1095, 0.3543, 0.074], ["H", "16c", 0.1099, 0.1412, 0.3465], ["H", "16c", 0.1696, 0.2289, 0.6759], ["H", "16c", 0.1743, 0.2929, 0.7385], ["As", "4a", 0, 0, 0.5828], ["O", "8b", 0, 0.1981, 0.623], ["O", "8b", 0, 0.219, 0.3375], ["O", "8b", 0, 0.2831, 0.0872], ["O", "8b", 0, 0.3013, 0.7929], ["O", "16c", 0.2313, 0.2576, 0.4559]], "relaxed_in": "r²SCAN", "starting_structure": "a calculated one from the Materials Project"}, "values": {"filled_shells": {"K 3p": {"electrons_per_atom": 6.0, "centre_eV": -10.25, "lower_mark_eV": -10.3, "upper_mark_eV": -10.2}, "H 1s": {"electrons_per_atom": 0.4, "centre_eV": -6.13, "lower_mark_eV": -7.2, "upper_mark_eV": -3.5}, "As 4s": {"electrons_per_atom": 0.5, "centre_eV": -7.53, "lower_mark_eV": -8.0, "upper_mark_eV": -5.8}, "As 4p": {"electrons_per_atom": 1.2, "centre_eV": -3.54, "lower_mark_eV": -5.1, "upper_mark_eV": -2.4}, "O 2p": {"electrons_per_atom": 5.0, "centre_eV": -2.52, "lower_mark_eV": -6.6, "upper_mark_eV": -0.4}}, "shares_within_0.3_eV_of_the_valence_band_top_percent": {"O 2p": 98, "H 1s": 1, "the rest": 1}, "shares_within_0.3_eV_of_the_conduction_band_bottom_percent": {"H 1s": 25, "As 4s": 12, "O 2p": 11, "the rest": 51}, "shares_of_the_highest_filled_state_percent": {"O 2p": 99, "the rest": 1}, "shares_of_the_lowest_empty_state_percent": {"H 1s": 24, "As 4s": 11, "O 2p": 9, "the rest": 56}}, "ground_state": {"method": "r²SCAN", "program": "our DFT code", "energy_above_hull_meV_per_atom": 0, "magnetic_order": "none"}, "notes_on_the_results": {"notes": ["The highest energy at which K 3p holds most of the states is −10.21 eV, and the next band begins 2.10 eV above that.", "The rest of the states lies in shells that aren't named, such as most elements' outer s, or in no orbital, as between the atoms. At the conduction-band bottom it is so large that the named shells are a poor description. Most metals' empty p shells aren't projected on, so their neighbours' counts and shares take in part of that weight."]}, "run_times": {"this_property": ["Our DFT code, r²SCAN single point with density of states, 2 runs (62 atoms, 4×4×4 k-mesh, 8×8×8 k-mesh for the density of states): 1.9 to 2.1 min each on 16 vCPUs (AMD EPYC).", "Of these, the runs added for the analysis of the shells (methods run: r²SCAN) used 33 vCPU-minutes.", "Of these, the runs added for the analysis of the band edges (methods run: r²SCAN) used 30 vCPU-minutes.", "A calculation may also rest on runs that weren't added for it."]}}